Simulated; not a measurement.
{"what": "Modifying a surface, as before an etch: added O, on bare Pd(100)", "coverage": "1 O atom in the cell, which is 0.8 per nm², or 1/16 for each (1×1) cell of the unreconstructed face", "series": "The coverage changes, through 1, 4, 8, 12, 16, 24 and 32 in the cell.", "method": "Plane-wave PAW DFT in our DFT code, with a smooth cutoff centred on 570 eV, a Γ-centred 3×3 mesh, a dipole correction, and Gaussian smearing of 0.2 eV, extrapolated to zero. Slabs and gases were relaxed in r²SCAN+rVV10. RPBE and rev-vdW-DF2 are single points on the r²SCAN+rVV10 structures and lattice, and of those only rev-vdW-DF2 has dispersion. The cell keeps the untreated lattice, so a modified layer can be strained. Energies have no zero-point, thermal or spin–orbit terms, and none is a barrier. Each slab's energy had a search for lower electronic states, spin-polarised ones included. Each gas is the lowest of a few shapes, in each functional's own lowest spin, which needn't be the measured ground state.", "starting_surface": "Pd₈₀, over 121.1 Å². The slab was cut from the bulk crystal, with 5 atomic layers. The lowest 2 are held at the bulk's places.", "search": "Basin hopping with short anneals, on the learned potentials PET-MAD-XS and PET-MAD-S (1.6), which have no spin, tried 5,630 structures, with the added atoms on the surface, in its bonds and beneath it. The surface's own atoms could move, but none was added or lost. A structure didn't count if a molecule had come off, if two like added atoms had bonded, if one lay among the held atoms, or if it stood over 6 Å above the starting top. DFT calculated 2 of them and relaxed 2, with PET-MAD-S choosing the optimiser's steps. The lowest in this cell needn't be the real surface's form, nor one that it can reach.", "known_errors": "This kind's check against measurements passed for structures, and missed for energies and levels. In r²SCAN+rVV10, 25 bond lengths of adatoms on metals, Si and Ge were off by a mean 1.3% (0.03 Å), and the commonest site was right in all 30 layers, though for I on Ni(100) the lowest structure was a rebuilt one, and not the measured overlayer. It overbound H, O, Cl and I on metals by a mean 12% of the bond to the free atom (0.41 eV in 14 cases, against a mark of 8%), and by 28% in the four with a halogen. On those 14, rev-vdW-DF2 erred by 12% and RPBE by 5%. They take the lowest calculated coverage, which can be below the measured one. In r²SCAN+rVV10, eight changes of a work function, ionisation energy or electron affinity were off by a mean 38% (0.51 eV, against a mark of 25%), and 11 of 12 measured signs were right. The largest error was 87% (2.6 eV), for O on diamond, where the search found a rebuilt layer that the real surface needn't have. Against nine measured enthalpies of reactions among main-group gases, the bare electronic energies were off by a mean 2% (0.16 eV) in r²SCAN+rVV10, 8% in RPBE, 5% in rev-vdW-DF2 and 2% in HSE06. Against four of tungsten's fluorides, which also lack spin–orbit coupling, r²SCAN+rVV10 overbound by a mean 7% (0.9 eV). Removal energies haven't been checked against measurements, and aren't etch rates. They can jump by several eV between coverages, with how well the hole heals. Of about 1,600 whose remaining atoms another calculation also reached, a fifth were over 10% lower with the rest in its lowest known form. RPBE's removal energies can be far below the others'. In one test each on Si, TiN and HfO₂, relaxing the slabs in RPBE at its own volume raised them by 1, 5 and 19% (up to 0.65 eV), which closed under a fifth of that difference. A second search, twice as hard and from another seed, ended over 0.05 eV a cell above or below the first in 3 of 78 plain overlayers, and in 33 of 76 rebuilt layers. Those 33 differed by a median 3% of the mean reaction energy (0.04 eV), and four by over 10%. On the same structures and one k-point, VASP differed from our DFT code by a mean 0.7% in both 173 reaction energies (0.01 eV) and 100 removal energies (0.03 eV).", "doubts": ["Some of these results are doubtful; see the notes after them."], "lowest_structure_in_r²SCAN+rVV10": "The added atoms lie on the surface, and break none of its back bonds.", "reaction_energies_eV (negative is downhill)": [{"reaction": "1/2 O₂(g) → O(surface)", "mean_from_the_starting_surface": {"r²SCAN+rVV10": -1.38, "RPBE": -0.83, "rev-vdW-DF2": -1.34}, "methods_on_its_sign": "they agree"}, {"reaction": "O(g) → O(surface)", "mean_from_the_starting_surface": {"r²SCAN+rVV10": -4.21, "RPBE": -3.72, "rev-vdW-DF2": -4.43}, "methods_on_its_sign": "they agree"}, {"reaction": "H₂O(g) → O(surface) + H₂(g)", "mean_from_the_starting_surface": {"r²SCAN+rVV10": 1.1, "RPBE": 1.53, "rev-vdW-DF2": 1.08}, "methods_on_its_sign": "they agree"}], "taking_off_an_atom": {"about": "The energy to take one atom of the surface into the gas, alone or with ligands from within 5 Å. PET-MAD-S ranked up to 12 unlike atoms that have enough within that reach, mostly with only their own and the nearest others, and DFT relaxed what the easiest of those left behind. That had no further search, so each value is an upper bound on its reaction's energy in this cell. A lone atom was taken from a modified site. Bonds and moves are net changes, since a like atom can drop into the hole. Only these products were tried.", "from_this_surface": [{"leaves_as": "Pd(g)", "its_unpaired_electrons_in_r²SCAN+rVV10": 0, "energy_eV": {"r²SCAN+rVV10": 4.96, "RPBE": 3.35, "rev-vdW-DF2": 4.48}, "methods_on_the_sign": "they agree", "bonds_cut": {"Pd–Pd": 8, "Pd–O": 1}, "atoms_tried": 1, "largest_move_of_the_rest_Å": 0.3, "doubts": ["Some of these results are doubtful; see the notes after them."], "notes_on_the_results": {"doubts": ["It's magnetic in r²SCAN+rVV10 (27.1 μB over all atoms) but hardly or not at all in RPBE, so that may be r²SCAN's known excess of magnetism.", "In r²SCAN+rVV10 the program warned of: unconfirmed state.", "In RPBE the program warned of: unconfirmed state.", "In rev-vdW-DF2 the program warned of: unconfirmed state."]}}, {"leaves_as": "PdO(g)", "its_unpaired_electrons_in_r²SCAN+rVV10": 2, "energy_eV": {"r²SCAN+rVV10": 6.09, "RPBE": 4.32, "rev-vdW-DF2": 5.71}, "methods_on_the_sign": "they agree", "bonds_cut": {"Pd–Pd": 8, "Pd–O": 4}, "its_ligands": "It had none of its 1 ligand, and took 1 from other atoms.", "atoms_tried": 2, "largest_move_of_the_rest_Å": 0.08, "doubts": ["Some of these results are doubtful; see the notes after them."], "notes_on_the_results": {"doubts": ["It's magnetic in r²SCAN+rVV10 (28.3 μB over all atoms) but hardly or not at all in RPBE, so that may be r²SCAN's known excess of magnetism.", "In r²SCAN+rVV10 the program warned of: unconfirmed state.", "In RPBE the program warned of: unconfirmed state.", "In rev-vdW-DF2 the program warned of: unconfirmed state."]}}], "from_the_starting_surface": [{"leaves_as": "Pd(g)", "its_unpaired_electrons_in_r²SCAN+rVV10": 0, "energy_eV": {"r²SCAN+rVV10": 5.07, "RPBE": 3.61, "rev-vdW-DF2": 4.66}, "methods_on_the_sign": "they agree", "bonds_cut": {"Pd–Pd": 8}, "atoms_tried": 1, "largest_move_of_the_rest_Å": 0.07, "doubts": ["Some of these results are doubtful; see the notes after them."], "notes_on_the_results": {"doubts": ["It's magnetic in r²SCAN+rVV10 (28.3 μB over all atoms) but hardly or not at all in RPBE, so that may be r²SCAN's known excess of magnetism.", "In r²SCAN+rVV10 the program warned of: unconfirmed state.", "In RPBE the program warned of: unconfirmed state.", "In rev-vdW-DF2 the program warned of: unconfirmed state."]}}]}, "the_modified_layer": {"about": "All in r²SCAN+rVV10, as means over each group. For the surface's own atoms, two numbers are the values before and after the modification. Bonds are judged by distance. A back bond joins two of the starting surface's atoms, other than H and terminal groups, and counts as broken once it's 25% longer or another atom has gone into it. ICOHP (more negative for a stronger covalent bond, and not a bond energy) and the bond order ICOBI come from our DFT code's own, still provisional projection, and compare only between bonds of the same elements. Bader's charges are left out where their basins are in doubt. Löwdin's depend on the projection, and show only trends.", "added_atoms": [{"atoms": "1 O, bonded to 4 Pd", "height_over_those_Å": 0.87, "Bader_charge_e": -0.81, "Löwdin_charge_e": -0.72, "O–Pd": {"length_Å": 2.126, "ICOHP_eV": -2.06, "ICOBI": 0.31}}], "lowest_and_highest_added_atom_over_the_starting_top_Å": [0.89, 0.89], "mean_distance_to_the_nearest_like_added_atom_Å": {"O": 11.0}, "the_surface's_atoms": [{"atoms": "4 Pd, bonded to 1 O of the added atoms", "rise_Å": 0.02, "Bader_charge_e": [-0.03, 0.17], "change_of_Löwdin_charge_e": 0.19, "size_of_the_Hirshfeld_moment_μB": [0.28, 0.2], "back_bonds_an_atom": {"before": 8.0, "kept": 8.0}, "kept_back_bonds": {"to": "Pd", "length_Å": [2.745, 2.761], "ICOHP_eV": [-0.94, -0.82], "ICOBI": [0.176, 0.155]}}], "broken_back_bonds_in_the_cell": 0, "the_cell's_net_and_summed_absolute_moments_μB": {"before": [28.15, 28.3], "after": [27.45, 27.4]}}, "levels_eV": {"work_function_before_and_after": {"r²SCAN+rVV10": [5.14, 5.26], "RPBE": [4.9, 5.0], "rev-vdW-DF2": [5.39, 5.48]}, "its_change": {"r²SCAN+rVV10": 0.12, "RPBE": 0.09, "rev-vdW-DF2": 0.09}}, "other_structures": {"others_that_r²SCAN+rVV10_relaxed_to_within_0.01_to_0.2_eV_a_cell": 0, "some_with_other_sites_or_bonds (which needn't be the next lowest)": [{"r²SCAN+rVV10_energy_above_this_one_eV_a_cell": 0.67, "added_atoms": "1 O bonded to 3 Pd. Broken bonds of the surface's own: 8. New ones: 4."}]}, "structure": {"about": "Relaxed in r²SCAN+rVV10, in Cartesian Å, and without its 32 deepest atoms.", "cell": [[11.004, 0.0, 0.0], [0.0, 11.004, 0.0], [0.0, 0.0, 27.0]], "added": ["O 2.75 0.00 10.64"], "others": ["Pd 4.12 9.63 9.78", "Pd 4.12 1.37 9.78", "Pd 1.38 9.63 9.78", "Pd 1.38 1.37 9.78", "Pd 6.88 9.63 9.76", "Pd 6.88 1.38 9.76", "Pd 9.62 1.37 9.76", "Pd 9.62 9.63 9.76", "Pd 1.38 6.87 9.76", "Pd 4.13 6.87 9.76", "Pd 1.38 4.13 9.76", "Pd 4.13 4.13 9.76", "Pd 9.63 4.13 9.76", "Pd 6.88 4.13 9.76", "Pd 9.63 6.88 9.76", "Pd 6.88 6.88 9.76", "Pd 0.01 2.74 7.85", "Pd 5.49 8.27 7.85", "Pd 5.49 2.74 7.85", "Pd 0.01 8.27 7.85", "Pd 8.25 2.75 7.84", "Pd 8.25 8.25 7.84", "Pd 11.00 5.50 7.84", "Pd 5.50 5.50 7.84", "Pd 8.25 5.50 7.84", "Pd 8.25 0.00 7.82", "Pd 2.75 5.50 7.82", "Pd 5.52 0.00 7.82", "Pd 2.75 8.24 7.82", "Pd 10.99 0.00 7.82", "Pd 2.75 2.77 7.82", "Pd 2.75 0.00 7.75", "Pd 6.88 6.87 5.89", "Pd 9.63 6.87 5.89", "Pd 6.88 4.13 5.89", "Pd 9.63 4.13 5.89", "Pd 4.13 6.87 5.89", "Pd 6.88 9.62 5.89", "Pd 6.88 1.38 5.89", "Pd 9.63 9.62 5.89", "Pd 9.63 1.38 5.89", "Pd 1.37 4.13 5.89", "Pd 1.37 6.87 5.89", "Pd 4.13 4.13 5.89", "Pd 4.13 1.38 5.88", "Pd 1.37 1.38 5.88", "Pd 4.13 9.62 5.88", "Pd 1.37 9.62 5.88"]}, "notes_on_the_results": {"doubts": ["It's magnetic in r²SCAN+rVV10 (27.4 μB over all atoms) but hardly or not at all in RPBE, so that may be r²SCAN's known excess of magnetism.", "In r²SCAN+rVV10 the program warned of: unconfirmed state.", "In RPBE the program warned of: unconfirmed state.", "In rev-vdW-DF2 the program warned of: unconfirmed state.", "Of the starting surface: It's magnetic in r²SCAN+rVV10 (28.3 μB over all atoms) but hardly or not at all in RPBE, so that may be r²SCAN's known excess of magnetism.", "Of the starting surface: In r²SCAN+rVV10 the program warned of: unconfirmed state.", "Of the starting surface: In RPBE the program warned of: unconfirmed state.", "Of the starting surface: In rev-vdW-DF2 the program warned of: unconfirmed state."]}, "run_times": ["r²SCAN+rVV10 relaxation of the starting surface in our DFT code, with other functionals' single points (80 atoms): 10,379 s on 16 vCPUs (Intel Xeon).", "r²SCAN+rVV10 relaxations of a gas in our DFT code, with other functionals' single points, 6 runs (1 to 3 atoms): 29 to 807 s each on 8 vCPUs (AMD EPYC).", "relaxations with the treatment undone, on the learned potential PET-MAD-S (1.6): 25 s on 32 vCPUs (Intel Xeon 6975P-C).", "r²SCAN+rVV10 relaxations of the surfaces that products leave behind, in our DFT code, with other functionals' single points, 2 runs (79 to 80 atoms): 2,116 to 5,501 s each on 32 vCPUs (AMD EPYC, Intel Xeon 6975P-C).", "basin hopping on the learned potentials PET-MAD-XS and PET-MAD-S (1.6), 2 runs (81 atoms): 630 to 661 s each on 16 vCPUs (AMD EPYC, Intel Xeon).", "r²SCAN+rVV10 relaxations of a coverage's candidates in our DFT code, with other functionals' single points (81 atoms): 5,155 s on 32 vCPUs (AMD EPYC 9755)."]}